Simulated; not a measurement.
{"formula": "IrGe", "space_group": "P6_3/mmc", "property": "Mössbauer parameters", "of": {"nucleus": "193Ir"}, "method": {"name": "r²SCAN", "program": "dft", "known_error": "These runs use's own PAW data, which differ from the ground state's."}, "notes": ["Spin–orbit coupling is left out, which can move the gradients at and beside Ir. In our tests it moved some heavy elements' by next to nothing, and Bi's in Bi₂Se₃ by over half."], "structure": {"cell": {"a": 3.687, "c": 5.492}, "sites": [["Ir", "2a", 0, 0, 0], ["Ge", "2c", "1/3", "2/3", 0.25]], "relaxed_in": "r²SCAN", "starting_structure": "a calculated one from the Alexandria database"}, "values": {"sites": {"Ir": {"isomer_shift_mm_per_s": -0.13, "quadrupole_splitting_mm_per_s": -4.44, "Vzz_1e21_V_per_m2": -28.8, "asymmetry": 0, "Vzz_axis": "along c (towards a neighbouring Ir)"}}}, "ground_state": {"method": "r²SCAN", "program": "dft", "energy_above_hull_meV_per_atom": 59, "magnetic_order": "none"}, "notes_on_the_results": {"notes": ["The parameters are for atoms at rest. Velocities are for the γ ray of 73 keV. The splitting has the sign of eQVzz, for the ground level's tabulated quadrupole moment Q of +751 mb (Stone, IAEA, INDC(NDS)-0833, 2021).", "By Löwdin's projections in the DFT code, Ir's d orbitals hold 8.11 electrons, and dxy + dx²−y² − (dxz + dyz)/2 − dz² is +0.18, with z along the axis of Vzz. These counts move charge from anions to cations, so they compare only between sites with like neighbours, and to about 0.03 electron. A positive imbalance makes Vzz more positive, but uneven p orbitals, which aren't counted, often outweigh it.", "The isomer shift is against Ir metal, from the density at the nucleus by a straight line that is fitted to the measured shifts of 7 sites. So few sites make the known error itself unsure, and five of them are complex ions, which we calculated in salts of our own choice.", "The remaining notes are on the crystal's structure and ground state.", "The crystal lies 59 meV per atom above another structure of this formula, a measured one (COD 9008933) in space group Pnma."]}, "run_times": {"this_property": ["r²SCAN single point with electric field gradients (4 atoms, 18,900 k-points): 1.7 min on 4 vCPUs (Intel Xeon).", "r²SCAN single point with electric field gradients on a coarser k-mesh as a check (4 atoms, 7,260 k-points): 22 s on 4 vCPUs (Intel Xeon).", "r²SCAN single point (4 atoms, 3,888 k-points): 15 s on 4 vCPUs (AMD EPYC).", "Together these used 9.3 vCPU-minutes."]}}